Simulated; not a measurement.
{"formula": "K2MnHf2Se6", "space_group": "C2/m", "property": "electric field gradients and quadrupole couplings", "method": {"name": "r²SCAN+rVV10", "program": "dft", "known_error": "In our tests on 74 crystals, none a known magnet or with a U, 83 quadrupole couplings lay typically 10% from the measured ones, but small ones can be far off, and in four salts with nearly degenerate d orbitals Fe's Mössbauer splittings were mostly 1.6 to 3 times too large."}, "notes": ["The gradients are for atoms at rest. Vzz is the tensor's principal value of largest size. A coupling is the size of eQVzz/h, for the isotope's tabulated quadrupole moment Q (Stone, IAEA, INDC(NDS)-0833, 2021). A site's number counts its element's sites in the structure's order.", "Spin–orbit coupling is left out, which can move the gradients at and beside Hf. In our tests it moved some heavy elements' by next to nothing, and Bi's in Bi₂Se₃ by over half.", "The gradients are those of the magnetic state, whose order, uneven filling of the orbitals or slight distortion can give a site a gradient or an asymmetry that the structure's symmetry forbids. Where it makes a site's atoms differ, the largest is given. An NQR line leaves out the hyperfine field of that order, which would split it.", "The remaining notes are on the crystal's structure and ground state.", "Without a U, the gap in r²SCAN+rVV10 of a compound with moments on an open d shell can be several times too narrow.", "r²SCAN+rVV10 can choose the wrong magnetic order, or give one to a crystal that really has none."], "values": {"sites": {"K": {"Vzz_1e21_V_per_m2": -1.86, "asymmetry": 0.09, "isotope": "39K", "quadrupole_coupling_size_MHz": 2.71, "highest_NQR_line_MHz": 1.36}, "Mn": {"Vzz_1e21_V_per_m2": 0.192, "asymmetry": 0.32, "Vzz_axis": "at 56° to its shortest bond (to Se)", "isotope": "55Mn", "quadrupole_coupling_size_MHz": 1.53, "highest_NQR_line_MHz": 0.45}, "Hf": {"Vzz_1e21_V_per_m2": -2.17, "asymmetry": 0.3, "isotope": "177Hf", "quadrupole_coupling_size_MHz": 177, "highest_NQR_line_MHz": 37.6}, "Se1": {"Vzz_1e21_V_per_m2": 1.52, "asymmetry": 0.56}, "Se2": {"Vzz_1e21_V_per_m2": 1.5, "asymmetry": 0.64}}}, "structure": {"cell": {"a": 6.69, "b": 11.592, "c": 8.006, "beta": 105.79}, "sites": [["K", "4g", 0, 0.1639, 0], ["Mn", "2c", 0, 0, 0.5], ["Hf", "4h", 0, 0.3329, 0.5], ["Se", "4i", 0.2785, 0, 0.3037], ["Se", "8j", 0.2342, 0.1689, 0.6958]], "relaxed_in": "r²SCAN+rVV10", "starting_structure": "a calculated one from the Alexandria database"}, "ground_state": {"method": "r²SCAN+rVV10", "program": "dft", "energy_above_hull_meV_per_atom": 0, "magnetic_order": "antiferromagnetic"}, "notes_on_the_results": {"notes": ["By Löwdin's projections, Mn's d orbitals hold 5.35 electrons, and dxy + dx²−y² − (dxz + dyz)/2 − dz² is +0.02, with z along the axis of Vzz. These counts move charge from anions to cations, so they compare only between sites with like neighbours, and to about 0.03 electron. A positive imbalance makes Vzz more positive, but uneven p orbitals, which aren't counted, often outweigh it."]}, "run_times": {"this_property": ["r²SCAN+rVV10 single point with electric field gradients (22 atoms, 90 k-points, spin-polarised): 3.4 min on 16 vCPUs (Intel Xeon).", "r²SCAN+rVV10 single point (22 atoms, 90 k-points, spin-polarised): 3.3 min on 16 vCPUs (Intel Xeon).", "Together these used 1.8 vCPU-hours."]}}